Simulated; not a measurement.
{"fragment": "CH2CH2I", "formula": "C2H4I", "covered_by": "PF3*, 3 in the cell, or 2.9 a nm²", "face": "Ir(111)", "about": "Part of a network of reactions for the thermal atomic layer deposition of Ir on itself. The slab was cut from the crystal at rev-vdW-DF2's lattice (a = 3.859 Å), and is 11.1 Å thick, with its lowest 67% of atoms held. In rev-vdW-DF2's tests of this slab with Cl, CO and an adatom, a finer k-mesh than the energies' moved an energy of adsorption by up to 0.02 eV (1.0%), a wider cell (where the site was the same) by 0.05 eV (2.3%), and more held layers by 0.06 eV (2.9%), where the percentages are of those energies' mean size.", "method": "Plane-wave PAW DFT in our DFT code. rev-vdW-DF2 made the structures and vibrations, from starts that learned potentials proposed, and r²SCAN+rVV10, optB88-vdW and RPBE are single points on those structures. optB88-vdW is close kin to rev-vdW-DF2, so their agreement shows little. RPBE has no dispersion, so it binds large fragments too weakly, to the slab and to each other. A star marks what is adsorbed. Energies are electronic, with no zero-point energy unless they say so. PET-MAD ran with D3 dispersion. The slab is Ir96, with its lowest 64 atoms held, in a cell of 1.03 nm² by 27.5 Å, with a dipole correction. Its k-mesh is 2×2 shifted for structures and 3×3 shifted for energies, which are extrapolated from a Gaussian smearing of 0.2 eV. Each energy had a search for lower electronic states. rev-vdW-DF2's also tested for a magnet, and the other methods have spin only where it found one. In a bond or a structure the slab's atoms are marked (s) and the layer's (l), and z is from the slab's highest atom under the layer alone. Atoms count as bonded within 1.22 times the sum of their covalent radii plus 0.1 Å, and hollows of different stacking aren't told apart. Wavenumbers are with the slab held still, so by the reduced mass the stretch of a bond to one of its atoms is too low, by up to about half where that atom is much the lighter. The layer is held still too, so the stretch of a heavy atom's bond to one of its light atoms can be several times too low. The layer's copies are spectators, and whatever the equation names is added to them. Every structure has that same count, which stay whole on the slab but are arranged anew, and its energy is taken against the layer alone, as its own search arranged it, which needn't be the lowest way. What is added can squeeze the spectators into the rest of a small cell, which can cost more than on a wide face at this coverage. Only a metal atom that is added, bare or in a complex, may bond to spectators, and not if one of its ligands is their like. Any other bond to one counts as another species, and so as another step. Whether such a layer would form, or last at a process's temperature, isn't tested here.", "the_layer_alone_in_rev-vdW-DF2": {"copies_by_their_bonds": {"P to 1 Ir": 3}}, "known_errors": ["Against 9 binding energies of H, O and small molecules on Ru, Rh and Ir, derived from measurements, the mean absolute error was 0.33 eV (29% of the mean size) in rev-vdW-DF2, 0.49 (43%) in r²SCAN+rVV10, 0.33 (29%) in optB88-vdW and 0.29 (25%) in RPBE. In rev-vdW-DF2, all of them were too strong. RPBE's error is mostly that of NH₃ and two alkanes, which it binds too weakly or not at all. In rev-vdW-DF2, 7 differences between them of over 0.2 eV (0.61 on average) were 25% off, and 100% had the right sign. So rev-vdW-DF2 missed our pass mark (0.2 eV and 25%, with differences under 50% off and 85% right in sign). Trends between faces are barely tested. No measured case had a halogen, a precursor or a large ligand, or was on Mo or a compound.", "That check is of clean faces. Among spectators only two values were checked, water's binding among O on Ru and CO's barrier to burning among O on Rh (with 0.44 of a layer, against the measured 0.5), and the mean absolute error was 0.18 eV (20% of the mean size) in rev-vdW-DF2, 0.33 (37%) in r²SCAN+rVV10, 0.18 (21%) in optB88-vdW and 0.27 (30%) in RPBE. These are too few for a pass.", "A lower arrangement may exist. A fragment that is no step's reactant has seldom had such a start.", "Of 161 random states and tops on covered faces, a search twice as long from another seed found one lower by over 0.1 eV for 29 (18%), by 1.12 eV at most, and only a higher one for 25. It found one for 1 of the 2 that had none.", "In 14 random cases with no spin in the narrower cells, VASP's r²SCAN+rVV10 gave the saddles' heights over their two ends within 0.008 eV of this program's on average (1.0% of their mean size), and 0.04 eV at worst."], "search": "The learned potential PET-MAD relaxed 72 starts, and then 32 changes to the lowest. Some were set aside, as it broke up (21 starts). Another learned potential relaxed the lowest again. DFT relaxed 5 of the proposed structures.", "reaction": "2 CH4(g) + HI(g) → CH2CH2I* + 2.5 H2(g)", "its_energy_eV": {"covered": {"rev-vdW-DF2": 0.54, "r²SCAN+rVV10": 0.48, "optB88-vdW": 0.53, "RPBE": 2.28, "range": "1.80 eV, 188% of their mean size (0.06 eV without RPBE)", "signs": "agree"}, "clean": {"rev-vdW-DF2": 0.41, "r²SCAN+rVV10": 0.33, "optB88-vdW": 0.4, "RPBE": 1.79}}, "rise_from_the_clean_face_eV": {"rev-vdW-DF2": 0.13, "r²SCAN+rVV10": 0.14, "optB88-vdW": 0.13, "RPBE": 0.49, "range": "0.36 eV, 162% of their mean size (0.01 eV without RPBE)", "signs": "agree"}, "in_rev-vdW-DF2": {"bonded": "C to 1 Ir; I to 3 Ir", "bonded_on_the_clean_face": "C to 1 Ir; I to 1 Ir", "bonds_to_the_slab_Å": {"C1–Ir(s)": [2.14], "I7–Ir(s)": [2.7, 2.76, 3.08]}, "own_bonds_Å": {"C1–H2": 1.1, "C1–H3": 1.11, "C1–C4": 1.48, "C4–H5": 1.1, "C4–H6": 1.1, "C4–I7": 2.27}, "bader_charge_e": 0.24, "bader_charges_e": {"C1": -0.11, "H2": 0.02, "H3": 0.05, "C4": -0.12, "H5": 0.04, "H6": 0.06, "I7": 0.3}, "work_function_eV": {"the_layer_alone": 5.55, "with_it": 4.84}, "wavenumbers_cm-1": "61 73 100 117 189 266 370 465 639 771 984 991 1031 1093 1213 1370 1396 2902 2963 2975 3050", "to_the_nearest_spectators_Å": ["I7–F(l) 3.44", "I7–P(l) 3.71", "I7–P(l) 4.15"], "structure_Å": "C1 0.00 0.00 2.02; H2 0.46 -0.97 2.27; H3 -1.08 -0.08 2.23; C4 0.55 1.07 2.89; H5 0.77 0.78 3.92; H6 0.03 2.04 2.82; I7 2.61 1.65 2.11; Ir(s) 0.12 0.28 -0.10; Ir(s) 2.90 0.28 -0.20; Ir(s) 1.51 2.68 -0.21; Ir(s) 4.31 2.67 -0.25; F(l) 5.91 2.07 3.00; P(l) 2.98 5.34 2.14; P(l) 4.25 -2.15 2.14"}, "run_times": ["a search for a fragment's layers with the learned potential PET-MAD (128 atoms): 2,328 s on 16 vCPUs (AMD EPYC).", "anneals by molecular dynamics, and relaxations with a learned potential, and not DFT (108 atoms): 124 s on one shared H100.", "relaxations with a learned potential, and not DFT, 2 runs (108 to 115 atoms): 2 to 3 s each on one shared H100.", "rev-vdW-DF2 relaxation of a slab in our DFT code, 10 runs (108 to 115 atoms): 72 to 1,420 s each on 16 vCPUs (AMD EPYC, Intel Xeon).", "rev-vdW-DF2 single point on a slab in our DFT code, with a search for lower electronic states, 3 runs (108 to 115 atoms): 36 to 620 s each on 16 vCPUs (AMD EPYC, Intel Xeon).", "a search for a fragment's poses with the learned potential PET-MAD (103 atoms): 486 s on 16 vCPUs (AMD EPYC).", "a search for a fragment's poses among spectators with the learned potential PET-MAD (115 atoms): 634 s on 16 vCPUs (AMD EPYC).", "r²SCAN+rVV10 single point on a slab in our DFT code, with a search for lower electronic states, 2 runs (108 to 115 atoms): 253 to 263 s each on 16 vCPUs (AMD EPYC).", "optB88-vdW single point on a slab in our DFT code, with a search for lower electronic states, 2 runs (108 to 115 atoms): 64 to 160 s each on 16 vCPUs (AMD EPYC, Intel Xeon).", "RPBE single point on a slab in our DFT code, with a search for lower electronic states, 2 runs (108 to 115 atoms): 71 to 98 s each on 16 vCPUs (AMD EPYC, Intel Xeon).", "rev-vdW-DF2 force constants of an adsorbate by finite differences in our DFT code, 2 runs (115 atoms): 506 to 674 s each on 16 vCPUs (Intel Xeon)."]}